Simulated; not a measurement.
{"formula": "TmPO4", "space_group": "I4_1/amd", "property": "electronic permittivity and Born charges", "method": {"name": "HSE06 perturbation theory, with the ions held, on the structure from r²SCAN", "program": "our DFT code", "known_error": "In our tests of HSE06 on 19 crystals without moments, the electronic permittivity was typically 2% from the measured one, and at worst 35% too low, but no tested crystal had 4f in the core."}, "notes": ["The indices and the reflectance, at normal incidence, hold well below the gap and above the vibrations, and the polarisability is by Clausius and Mossotti's relation. A single permittivity is a mean over directions, and the single index and the reflectance follow from the mean electronic permittivity. The principal indices are listed lowest first, and the birefringence is their spread.", "Tensors have x along a and y in the plane of a and b, and a Born tensor is that of the atom at its site's listed position, with a row for each direction of the field.", "The structure's stability wasn't tested in HSE06.", "The remaining notes are on the crystal's structure and ground state.", "Tm is calculated as trivalent, with its 4f electrons held in the core, so their moment and levels are left out. Its PAW file is pslibrary's, regenerated with an added f projector that was set by agreement with VASP.", "Tm's empty 4f level may really lie below the conduction band, and narrow the gap.", "The gap in r²SCAN is usually too narrow, unless a real 4f level lies inside it."], "caution": "The crystal's structure or ground state is in some doubt; see the notes after the results.", "structure": {"origin_choice": 2, "cell": {"a": 6.803, "c": 5.947}, "sites": [["Tm", "4a", 0, 0.75, 0.125], ["P", "4b", 0, 0.25, 0.375], ["O", "16h", 0, 0.0735, 0.2129]], "relaxed_in": "r²SCAN", "starting_structure": "a measured one from the Crystallography Open Database"}, "values": {"electronic_permittivity": 3.03, "refractive_index": 1.74, "principal_refractive_indices": [1.709, 1.709, 1.799], "birefringence": 0.091, "reflectance_below_the_gap": 0.073, "electronic_polarisability_Å3_per_formula_unit": 6.62, "electronic_permittivity_tensor": [[2.92, 0, 0], [0, 2.92, 0], [0, 0, 3.24]], "born_charges_e": [{"site": "Tm", "mean": 3.89, "tensor": [[3.77, 0, 0], [0, 3.77, 0], [0, 0, 4.13]]}, {"site": "P", "mean": 3.71, "tensor": [[3.4, 0, 0], [0, 3.4, 0], [0, 0, 4.32]]}, {"site": "O", "mean": -1.9, "tensor": [[-1.05, 0, 0], [0, -2.53, -0.53], [0, -0.47, -2.11]]}]}, "measured": ["Measured: refractive index 1.678 (at 589 nm, in the basal plane).", "Measured: refractive index 1.849 (at 589 nm, along c)."], "ground_state": {"method": "r²SCAN", "program": "our DFT code", "energy_above_hull_meV_per_atom": 0, "magnetic_order_without_4f_moments": "none"}, "notes_on_the_results": {"notes": ["The remaining notes are on the crystal's structure and ground state.", "Learned potentials relaxed some other structures of this formula and put them higher, and DFT didn't calculate them, so one may still be lower."]}, "run_times": {"this_property": ["Our DFT code, HSE06 single point (12 atoms, 3×3×3 k-mesh): 11 s on 16 vCPUs (AMD EPYC).", "Our DFT code, HSE06 DFPT permittivity and Born charges with their ground state (12 atoms, 3×3×3 k-mesh, 4×4×4 k-mesh for the field's response in a reduced basis, 8×8×8 k-mesh for the sum of the electric susceptibility, 3×3×3 k-mesh for the exact exchange in that response): 5.8 min on 16 vCPUs (AMD EPYC).", "Together these used 96 vCPU-minutes."]}}